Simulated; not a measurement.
{"material": "amorphous Sb₅₅In₁₃Se₃₂", "nominal_atomic_percent": {"In": 13.0, "Sb": 55.0, "Se": 32.0}, "how_its_cells_were_made": "A learned potential (a NEP) cooled 6 melts of about 100 atoms (starting temperature 1200 K) at 2.1 K/ps, under 0.3 GPa, and another, PET-MAD, annealed them. VASP, in r²SCAN+rVV10 without spin, then relaxed each glass's atoms and volume at 0 K. The melts were cooled under a load, which was chosen to bring six trial glasses near their measured densities. So fast a quench leaves more disorder than a real glass has, and the composition may really crystallise or unmix.", "remarks": ["Some of these results are doubtful; see the notes after them."], "cell": "Number 3 of 5. One cell's values scatter about the glass's.", "atoms_in_the_cell": {"In": 13, "Sb": 55, "Se": 32}, "structure": {"method": "A learned potential's quench, last relaxed in r²SCAN+rVV10 by our DFT code.", "cubic_cell_side_angstrom": 14.466, "positions_angstrom": {"In": [[3.26, 7.92, 2.57], [8.93, 2.85, 2.43], [2.07, 5.19, 2.7], [13.4, 4.84, 9.97], [7.47, 11.03, 12.97], [14.41, 11.27, 1.86], [2.5, 1.05, 1.25], [4.4, 4.88, 14.24], [10.77, 10.26, 2.48], [12.88, 3.97, 13.78], [9.33, 7.96, 3.64], [9.66, 2.39, 8.17], [11.73, 1.06, 11.42]], "Sb": [[4.92, 11.33, 6.35], [7.52, 6.83, 10.56], [7.39, 3.75, 11.08], [0.13, 2.16, 4.48], [2.16, 7.57, 11.78], [1.65, 13.87, 12.11], [6.56, 0.64, 11.06], [12.57, 5.01, 2.02], [6.58, 12.06, 2.24], [14.42, 6.74, 8.15], [12.36, 0.69, 0.93], [11.67, 12.56, 4.29], [1.6, 5.38, 13.57], [1.93, 8.83, 4.99], [0.34, 7.22, 0.99], [0.58, 12.34, 6.85], [3.79, 1.49, 11.73], [9.26, 5.24, 13.58], [4.33, 9.37, 12.61], [11.62, 2.48, 3.03], [6.27, 1.09, 7.66], [7.26, 0.45, 13.92], [9.66, 9.35, 7.42], [4.32, 3.16, 8.45], [12.81, 10.65, 6.16], [13.83, 9.24, 3.88], [3.08, 11.55, 11.05], [13.22, 6.21, 5.33], [10.16, 13.33, 1.37], [2.58, 1.0, 5.57], [5.76, 9.22, 10.07], [10.5, 6.79, 1.25], [2.85, 11.51, 4.3], [5.97, 12.3, 10.01], [10.99, 13.26, 8.01], [6.78, 8.98, 4.7], [13.71, 13.94, 8.88], [4.16, 13.56, 8.03], [7.39, 12.85, 6.1], [12.57, 8.37, 13.55], [13.11, 12.82, 11.5], [2.6, 6.31, 9.23], [1.61, 10.38, 8.74], [6.16, 1.85, 4.79], [10.12, 9.51, 12.11], [1.83, 9.58, 0.42], [6.47, 5.76, 2.81], [4.01, 3.53, 5.62], [13.47, 9.17, 9.33], [10.81, 0.88, 6.01], [10.19, 7.73, 9.84], [13.15, 2.27, 6.99], [3.83, 8.62, 7.89], [0.18, 9.68, 11.99], [1.36, 3.57, 10.92]], "Se": [[5.59, 12.95, 14.4], [11.16, 11.33, 10.54], [7.33, 8.21, 7.12], [4.96, 4.61, 11.6], [10.79, 2.18, 13.67], [11.27, 3.36, 10.08], [5.16, 7.28, 0.78], [4.44, 1.96, 14.18], [0.95, 3.12, 1.39], [4.53, 3.98, 2.41], [12.26, 5.98, 12.15], [1.64, 13.31, 0.15], [8.27, 0.27, 2.5], [8.9, 11.17, 4.83], [8.03, 10.23, 1.12], [12.24, 10.98, 0.3], [7.83, 7.42, 13.08], [9.63, 0.2, 9.83], [8.1, 11.87, 8.42], [9.3, 13.32, 13.3], [7.45, 3.94, 0.5], [1.96, 2.0, 8.77], [5.05, 6.94, 4.72], [11.69, 4.3, 6.16], [1.0, 4.59, 5.15], [4.36, 10.6, 2.32], [10.57, 7.35, 5.91], [7.85, 3.91, 4.65], [3.67, 0.1, 3.37], [7.63, 4.06, 8.48], [13.85, 13.59, 3.11], [14.28, 2.04, 12.42]]}}, "density": {"method": "The volume that VASP's r²SCAN+rVV10 gave after the learned potential's quench.", "known_error": "It was about 4% under the measured density in 32 chalcogenide glasses and films.", "g_per_cm3": 5.88}, "thermal_conductivity": {"method": "Calculated by the harmonic theory of Allen and Feldman, in r²SCAN+rVV10 without spin, by our plane-wave PAW DFT code. That relaxed the cell's atoms again at its volume, to 0.003 eV/Å, and found its force constants by perturbation theory, at 300 eV and Γ. They were interpolated to 4×4×4 wavevectors. The long-ranged forces of the Born charges are left out in this cell, where the filled and empty levels at that k-point, which may be a defect's, lie within 0.5 eV, and the levels there are smeared by 0.05 eV. A mode's diffusivity sums its couplings to the others by the heat flux, and we gave that sum's delta function a Gaussian's standard deviation of 0.32 meV, which is four spacings of the lower half of the modes. The modes have Bose–Einstein statistics, and the structure is frozen at every temperature. Anharmonicity, the long free paths of sound waves, any electrons' heat and a film's interfaces are left out.", "known_error": "It usually reads low, and it failed its check on changes. For about 35 chalcogenide glasses and films at room temperature, it gave a median of about 0.75 of the measured value, and 0.6 to 1.15 for eight in ten. Most bulk selenides read about 0.7, as did Ge₂Sb₂Te₅, the best-measured film, while one laboratory's films and two Te-rich glasses mostly read high. It followed the changes among bulk Ge–Ga–Se glasses, but among like tellurides it did worse than assuming none. Other temperatures are unchecked, and many such glasses soften or crystallise below 600 K.", "at_300_k_w_per_m_k": 0.176, "along_x_y_and_z_at_300_k_w_per_m_k": [0.173, 0.188, 0.168], "by_temperature_w_per_m_k": {"100 K": 0.162, "150 K": 0.171, "200 K": 0.174, "250 K": 0.175, "300 K": 0.176, "400 K": 0.177, "500 K": 0.178, "600 K": 0.178}}, "notes_on_the_results": {"remarks": ["5 of the 6 melts showed Bragg peaks at first, and ended amorphous only when cooled again, faster.", "1 of the 6 melts ended with crystallites or stacked layers, and is left out."]}, "run_times": ["r²SCAN+rVV10 relaxation, perturbation theory and Allen–Feldman sums in our DFT code (100 atoms): 803 s on 16 vCPUs (AMD EPYC)."]}